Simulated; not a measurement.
{"formula": "MnFeGa2", "space_group": "P4/mmm", "property": "magnetic ground state among collinear orders", "method": {"name": "r²SCAN", "program": "dft", "known_error": "On metals of V to Ni other than oxides and halides in our tests, it told rightly whether a magnet has a net moment or is an antiferromagnet in 82 of 96, made strong magnets' net moments 14% too large on average, and gave moments to 13 of 22 that have no magnetic order. Its competing phases and elements may have used any of our builds. Put on one zero, their energies agreed within 0.13 meV per atom in nine of ten, but about one magnetic run in fifty ended in another state."}, "notes": ["The moments are spins alone, and a site's is that within a sphere whose radius is about 0.4 of its atom's shortest bond.", "Plain r²SCAN's moments in the antiferromagnetic metals that we tested were about right where the measured ones are large, but 1 to 2 μB too high where those are about 2 μB or less. Plain r²SCAN also gives moments, small or large, to many metals that have no magnetic order."], "caution": "Some of these results are doubtful; see the notes after them.", "structure": {"cell": {"a": 3.796, "c": 3.728}, "sites": [["Mn", "1a", 0, 0, 0], ["Fe", "1c", 0.5, 0.5, 0], ["Ga", "2e", 0, 0.5, 0.5]], "relaxed_in": "r²SCAN", "starting_structure": "a calculated one from the Alexandria database"}, "values": {"magnetic_order": "antiferromagnetic", "kind_of_order_is_decided_in_this_method": true, "net_moment_μB_per_formula_unit": 0.0, "site_moments_μB": {"Mn": [3.35, -3.35], "Fe": [2.69, -2.69]}, "list_of_orders": [{"order": "the ground state's order (spins opposed in none of the Fe–Mn pairs at 2.65 Å, none of the Fe–Fe pairs at 3.75 Å and all of the Mn–Mn pairs at 3.82 Å)", "energy_meV_per_magnetic_atom": -78}, {"order": "parallel spins", "energy_meV_per_magnetic_atom": 0}, {"order": "spins opposed in half of the Fe–Mn pairs at 2.65 Å, all of the Fe–Fe pairs at 3.75 Å and none of the Mn–Mn pairs at 3.82 Å", "energy_meV_per_magnetic_atom": 77}, {"order": "Fe opposed to Mn (spins opposed in all of the Fe–Mn pairs at 2.65 Å, none of the Fe–Fe pairs at 3.75 Å and none of the Mn–Mn pairs at 3.82 Å)", "energy_meV_per_magnetic_atom": 122}]}, "ground_state": {"method": "r²SCAN", "program": "dft", "energy_above_hull_meV_per_atom": 0}, "notes_on_the_results": {"notes": ["By their coarse meshes of k-points, the list's energies can be several meV off.", "Spins are parallel out to 2.68 Å, and opposed in all of the Fe–Fe pairs at 3.73 Å and in all of the Mn–Mn pairs at 3.73 Å. The spins form alternating (001) layers, 3.7 Å apart.", "This is the lowest state found from 12 collinear starts. The list's distances and energies, per Mn or Fe atom, are from rougher runs with fewer k-points, on the structure relaxed from parallel spins. With the two compared states relaxed and with the full k-points, this state lies 88 meV per Mn or Fe atom below parallel spins. The list leaves out further states, from +93 up."]}}